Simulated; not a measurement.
{"formula": "NiSbSe", "space_group": "P2_13", "property": "phonon-limited electrical resistivity", "method": {"name": "Harmonic phonons and their coupling to the electrons by linear response in PBEsol, with spin–orbit coupling, and then the Boltzmann equation, whose result our own script scales to the converged plasma energy", "program": "dft", "known_error": "In our tests on 16 heavy metals it gave 0.6 to 1.3 times the measured resistivities, and typically 0.85 times."}, "notes": ["The mesh of phonons stands for a supercell 12 Å wide. The electrons' smearing of 0.4 eV, with which the phonons were calculated, can hide a weak charge-density wave. For the sums over the Fermi surface, the phonons and their coupling were interpolated onto a much denser mesh.", "The wire is a square one along an edge of the cubic cell, whose walls scatter every electron diffusely. Wires in other directions may differ: in our two tests on cubic metals, they gave up to 7% more in NiAl, and about twice as much in ReO₃.", "In our tests on 19 superconductors, which were without spin–orbit coupling, λ in PBEsol missed the value inferred from experiment by a factor of 1.4 on average.", "It's in PBEsol since we don't run r²SCAN's linear response with spin–orbit coupling."], "caution": "Some of these results are doubtful; see the notes after them.", "values": {"resistivity_300K_microohm_cm": 30, "resistivity_rise_300K_percent_per_K": 0.36, "resistivity_77K_microohm_cm": 4.7, "resistivity_of_8nm_wire_along_best_of_three_axes_300K_microohm_cm": 66, "current_weighted_mean_free_path_300K_nm": 8.9, "drude_lifetime_300K_fs": 17, "electronic_thermal_conductivity_by_wiedemann_franz_300K_W_per_m_K": 25, "plasma_energy_eV": 3.1, "root_mean_square_fermi_speed_1e6_m_per_s": 0.37, "states_of_both_spins_at_fermi_level_per_eV_per_atom": 0.49, "electron_phonon_coupling_lambda": 0.26, "transport_electron_phonon_coupling": 0.26, "phonon_energy_below_which_half_of_the_transport_coupling_lies_meV": 16, "phonon_energy_below_which_half_of_the_resistivity_at_77K_lies_meV": 13}, "structure": {"cell": {"a": 6.101}, "sites": [["Ni", "4a", 0.2578, 0.2578, 0.2578], ["Sb", "4a", 0.6209, 0.6209, 0.6209], ["Se", "4a", 0.8737, 0.8737, 0.8737]], "relaxed_in": "r²SCAN", "starting_structure": "a measured one from the Crystallography Open Database"}, "ground_state": {"method": "r²SCAN", "program": "dft", "energy_above_hull_meV_per_atom": 0, "magnetic_order": "none"}, "notes_on_the_results": {"notes": ["The values aren't for the structure given, but for the one to which it relaxes again in PBEsol without spin–orbit coupling, where its volume is 3.5% smaller.", "The density of states is averaged over much less than 0.1 eV, and a mean over that range differs from it.", "In μΩ cm, the resistivity is 1207 times the transport coupling, λ_tr, over the square of the plasma energy in eV, times 0.96 for how fully 300 K excites the phonons, and times 0.94 for the rest: the current favours the states that scatter least, and the bands change within kT of the Fermi level. The rise with temperature and the value at 77 K are by Ziman's formula, which at 77 K lay 10 to 80% above the full Boltzmann equation in our tests.", "The mean free path isn't scaled to the converged plasma energy, and its convergence with the mesh for the Fermi surface wasn't checked. With an eighth of the points on the mesh for the Fermi surface, the resistivity comes out 1% lower, and the wire's differs by 1%. The full mesh's density of states is within 3% of the converged one. The phonons' own mesh wasn't refined."]}, "run_times": {"this_property": ["PBEsol single point, 2 runs (12 atoms): 6 s (54 k-points) and 14 s (432 k-points) on 4 vCPUs (AMD EPYC).", "PBEsol relaxation (12 atoms, 250 k-points, 6 steps): 19 s on 4 vCPUs (AMD EPYC).", "PBEsol+SOC DFPT electron–phonon coupling with its ground state, Boltzmann resistivity and Eliashberg equations (12 atoms, 6×6×6 k-mesh, 2×2×2 q-mesh, 14×14×14 fine k- and q-mesh): 31 min on 60 vCPUs (Intel Xeon).", "Together these used 32 vCPU-hours."]}}